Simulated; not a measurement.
{"formula": "Ti3NbIr", "space_group": "P-1", "property": "Mössbauer parameters", "of": {"nucleus": "193Ir"}, "method": {"name": "r²SCAN", "program": "dft", "known_error": "These runs use's own PAW data, which differ from the ground state's."}, "notes": ["Spin–orbit coupling is left out, which can move the gradients at and beside Ir. In our tests it moved some heavy elements' by next to nothing, and Bi's in Bi₂Se₃ by over half."], "values": {"sites": {"Ir": {"isomer_shift_mm_per_s": 1.92, "quadrupole_splitting_mm_per_s": -1.98, "Vzz_1e21_V_per_m2": -12.5, "asymmetry": 0.35, "Vzz_axis": "at 88° to its shortest bond (to Ti)"}}}, "structure": {"cell": {"a": 5.264, "b": 5.262, "c": 6.974, "alpha": 78.82, "beta": 68.7, "gamma": 63.99}, "sites": [["Ti", "2i", 0.2333, 0.4792, 0.1099], ["Ti", "2i", 0.2398, 0.2412, 0.5022], ["Ti", "2i", 0.2653, 0.0432, 0.9035], ["Nb", "2i", 0.2483, 0.649, 0.7028], ["Ir", "2i", 0.2544, 0.8508, 0.295]], "relaxed_in": "r²SCAN", "starting_structure": "a calculated one from the Alexandria database"}, "ground_state": {"method": "r²SCAN", "program": "dft", "energy_above_hull_meV_per_atom": 63, "magnetic_order": "none"}, "notes_on_the_results": {"notes": ["The parameters are for atoms at rest. Velocities are for the γ ray of 73 keV. The splitting has the sign of eQVzz, for the ground level's tabulated quadrupole moment Q of +751 mb (Stone, IAEA, INDC(NDS)-0833, 2021).", "By Löwdin's projections in the DFT code, Ir's d orbitals hold 7.93 electrons, and dxy + dx²−y² − (dxz + dyz)/2 − dz² is +0.02, with z along the axis of Vzz. These counts move charge from anions to cations, so they compare only between sites with like neighbours, and to about 0.03 electron. A positive imbalance makes Vzz more positive, but uneven p orbitals, which aren't counted, often outweigh it.", "The isomer shift is against Ir metal, from the density at the nucleus by a straight line that is fitted to the measured shifts of 7 sites. So few sites make the known error itself unsure, and five of them are complex ions, which we calculated in salts of our own choice."]}, "run_times": {"this_property": ["r²SCAN single point with electric field gradients (10 atoms, 2,560 k-points): 68 s on 16 vCPUs (Intel Xeon).", "r²SCAN single point with electric field gradients on a coarser k-mesh as a check (10 atoms, 1,152 k-points): 41 s on 16 vCPUs (Intel Xeon).", "r²SCAN single point (10 atoms, 600 k-points): 26 s on 16 vCPUs (AMD EPYC).", "Together these used 36 vCPU-minutes."]}}